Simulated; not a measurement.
{"formula": "MnPt3Sb8", "space_group": "R-3", "property": "relaxed structure and formation energy", "method": {"name": "r²SCAN", "program": "our DFT code", "known_error": "On magnetic metals in our tests, it missed measured formation enthalpies by 0.08 eV per atom and volumes by 2% on average. Its competing phases and elements may have used any of our builds. Put on one zero, their energies agreed within 0.13 meV per atom in nine of ten, but about one magnetic run in fifty ended in another state."}, "notes": ["A learned potential took the relaxation's first steps, and DFT finished it. No distortion of lower symmetry was looked for, except any that an order of spins or orbitals brings, so the crystal may be unstable against one.", "The values with spin–orbit coupling rest on a further run, with no atom moved and the spins started along c. All the others leave it out. In our tests on six compounds, our DFT code and VASP differed by 0.01 eV per atom on average in the coupling's effect on the formation energy.", "The hull is built from a list of measured and predicted phases of these elements, in the same method. Most of those were relaxed by a learned potential and then loosely by DFT, which in a few left the potential's cell as it was.", "In our tests the cohesive energies of 22 transition metals missed by 0.4 eV per atom on average, and a compound carries its elements' errors in proportion.", "The states at the Fermi level are averaged over about 0.1 eV.", "A label such as Sb1 counts that element's sites, in the structure's order.", "The formation energy is relative to antiferromagnetic δ-Mn (lower in r²SCAN than its usual form), fcc Pt and rhombohedral Sb.", "Our list of phases has no other structure of this formula, so none was compared.", "r²SCAN can give a metal moments that are too large, or that the real one lacks, and can choose the wrong order."], "structure": {"cell": {"a": 9.255, "c": 11.264}, "sites": [["Mn", "3a", 0, 0, 0], ["Pt", "9e", 0.5, 0, 0], ["Sb", "6c", 0, 0, 0.3747], ["Sb", "18f", -0.0004, 0.2522, 0.1248]], "relaxed_in": "r²SCAN", "before_relaxation": {"source": "a calculated one, made by putting other elements into a structure from the Materials Project or the Crystallography Open Database and relaxing it with the learned potential PET-OMat", "space_group": "R-3", "cell": {"a": 9.286, "c": 11.296}, "sites": [["Mn", "3a", 0, 0, 0], ["Pt", "9e", 0.5, 0, 0], ["Sb", "6c", 0, 0, 0.374], ["Sb", "18f", 0.0002, 0.251, 0.1241]]}}, "values": {"formation_energy_eV_per_atom": -0.406, "energy_above_hull_meV_per_atom": 31, "cohesive_energy_eV_per_atom": 3.79, "band_gap_eV": 0.0, "states_at_fermi_level_per_eV_per_atom": 0.17, "unenhanced_sommerfeld_coefficient_mJ_per_K2_per_mol_of_atoms": 0.4, "density_g_per_cm3": 9.62, "volume_Å3_per_atom": 23.21, "magnetic_order": "antiferromagnetic", "kind_of_order_is_decided_in_this_method": true, "net_moment_μB_per_formula_unit": 0.0, "formation_energy_with_spin_orbit_eV_per_atom": -0.395, "band_gap_with_spin_orbit_eV": 0.0, "states_at_fermi_level_with_spin_orbit_per_eV_per_atom": 0.16, "dimensions_of_bonding": 3, "is_polar": false, "nearest_neighbours_Å": {"Pt–Sb": 2.69, "Mn–Sb": 2.73}, "neighbours": {"Mn": "6 Sb at 2.73 Å [octahedron, angles 84 to 96°]", "Pt": "6 Sb (2 at 2.69, 2 at 2.70 and 2 at 2.71 Å) [octahedron, angles 85 to 95°]", "Sb1": "3 Pt at 2.71 Å and 1 Sb at 2.82 Å", "Sb2": "2 Pt at 2.69 and 2.70 Å, 1 Mn at 2.73 Å and 1 Sb at 2.83 Å"}, "lowest_mixture_of_other_formulas": [{"formula": "PtSb2", "space_group": "Pa-3", "share_of_atoms": 0.75, "formation_energy_eV_per_atom": -0.53, "structure_is_from": "the Materials Project"}, {"formula": "MnSb", "space_group": "P6_3/mmc", "share_of_atoms": 0.167, "formation_energy_eV_per_atom": -0.235, "structure_is_from": "the Materials Project"}, {"formula": "Sb", "share_of_atoms": 0.083}], "energy_above_that_mixture_meV_per_atom": 31}, "run_times": {"relaxation_and_ground_state": ["Our DFT code, r²SCAN single point (12 atoms, 32 k-points, spin-polarised): 24 s on 4 vCPUs (Intel Xeon).", "Our DFT code, r²SCAN single point, 7 runs (spin-polarised): from 6 s (12 atoms, 196 k-points, light settings) to 79 s (24 atoms, 108 k-points, light settings) on 16 vCPUs, summing to 3.2 min.", "Our DFT code, r²SCAN relaxation, 2 runs (spin-polarised, 6 steps): 12 s (12 atoms, 128 k-points) and 16 s (24 atoms, 4×4×4 k-mesh) on 16 vCPUs (AMD EPYC).", "Our DFT code, r²SCAN single point with band energies (24 atoms, 162 k-points, bands at 80 k-points, spin-polarised): 67 s on 16 vCPUs (AMD EPYC).", "Our DFT code, r²SCAN single point with density of states (24 atoms, 50 k-points, 400-point k-mesh for the density of states, spin-polarised): 35 s on 16 vCPUs (AMD EPYC).", "Our DFT code, r²SCAN+SOC single point with density of states (24 atoms, 50 k-points, 400-point k-mesh for the density of states): 1.8 min on 16 vCPUs (AMD EPYC).", "Together these used 1.9 vCPU-hours."]}}